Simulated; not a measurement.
{"formula": "Rb3NaPu2O9", "space_group": "P-3m1", "property": "altermagnetism and spin splitting", "method": {"name": "r²SCAN+U (U = 1 eV on Pu)", "program": "dft", "known_error": "Its classing of a given order agreed with a second analysis for all 137 antiferromagnets in our tests, so it is as sure as the calculated order and structure."}, "notes": ["In the calculated order, spins are opposed in all of the Pu–Pu pairs at 4.25 Å and in none at 6.08 Å. The real crystal's pattern can be another.", "The values leave out spin–orbit coupling.", "The remaining notes are on the crystal's structure and ground state.", "The moments on plutonium are the spins alone, without the orbital moment, which opposes the spin and is usually as large or larger. The real moments on plutonium, and their order, may be quite different, or they may vanish.", "With spin–orbit coupling a gap in r²SCAN+U is usually too narrow, so it needn't be nearer the real one than the gap without.", "r²SCAN+U can choose the wrong magnetic order, or give one to a crystal that really has none."], "values": {"is_altermagnet": false, "largest_spin_moment_within_a_sphere_μB": 1.31}, "structure": {"cell": {"a": 6.077, "c": 7.523}, "sites": [["Rb", "1a", 0, 0, 0], ["Rb", "2d", "1/3", "2/3", 0.3489], ["Na", "1b", 0, 0, 0.5], ["Pu", "2d", "1/3", "2/3", 0.841], ["O", "3e", 0.5, 0, 0], ["O", "6i", 0.1845, 0.8155, 0.6948]], "relaxed_in": "r²SCAN+U (U = 1 eV on Pu)", "starting_structure": "a calculated one from the Alexandria database"}, "ground_state": {"method": "r²SCAN+U", "program": "dft", "energy_above_hull_meV_per_atom": 71, "magnetic_order": "antiferromagnetic"}, "notes_on_the_results": {"notes": ["It isn't an altermagnet, since an inversion takes one spin's atoms to the other's, which makes the two spins' bands the same at every k-point. None of the orders that were searched is one."]}}